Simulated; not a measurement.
{"formula": "Ba4PdP2", "space_group": "I-42d", "property": "large polarons", "method": {"name": "r²SCAN+rVV10, by Fröhlich's model and Feynman's solution of it, from the band masses, the Born charges and the vibrations at Γ, with the response to a field in r²SCAN", "program": "dft", "known_error": "In our tests on six simple semiconductors and halides, the electrons' coupling lay within 20% of the value that follows from measurements in five (listed by Devreese, arXiv:cond-mat/0004497) and was half of it in CuCl (whose measured phonon we took from memory), and holes, edges of d or f bands and compounds of Pb, Bi or Po weren't tested."}, "notes": ["Masses are in electron masses, at the polar phonons' energy from each band edge, and α is the Fröhlich coupling. The model leaves out short-range forces, which can trap a carrier whatever its α.", "Here k is in the reciprocal vectors of the cell that is given."], "caution": "Some of these results are doubtful; see the notes after them.", "structure": {"cell": {"a": 9.713, "c": 9.706}, "sites": [["Ba", "16e", 0.0712, 0.1804, 0.3112], ["Pd", "4a", 0, 0, 0], ["P", "8d", 0.3744, 0.25, 0.125]], "relaxed_in": "r²SCAN+rVV10", "starting_structure": "a calculated one from the Alexandria database"}, "values": {"electron_frohlich_coupling": 0.994, "electron_polaron_binding_meV": 23, "electron_polaron_mass_m_e": 0.44, "hole_frohlich_coupling": 0.803, "hole_polaron_binding_meV": 19, "hole_polaron_mass_m_e": 0.33, "mean_longitudinal_polar_phonon_meV": 23}, "ground_state": {"method": "r²SCAN+rVV10", "program": "dft", "energy_above_hull_meV_per_atom": 0, "magnetic_order": "none"}, "notes_on_the_results": {"notes": ["ε∞ is 11.10 and ε₀ is 27.0, and 1/ε∞ − 1/ε₀, as a mean over directions, is 0.0541. The longitudinal polar modes that screen most lie between 10 and 31 meV. One mean stands for them only roughly.", "Electrons, at a point near k = (0.01, 0, 0.5): the conductivity mass is 0.34, and α uses ⟨√m⟩² = 0.50. Summed over the polar modes, α is 0.99, and with a mean phonon of 23 meV the length √(ħ/2mω) is 18.2 Å. The polaron is bound by 23.4 meV, and its mass is 0.44. With the band's anisotropy, the coupling is taken to add to the polaron's mass as α = 1.38 would in a round band. By direction and band, the masses run from about 0.13 to 1.4 or more, so one mass stands for them only roughly.", "Holes, at a point near k = (0, 0, 0.51): the conductivity mass is 0.28, and α uses ⟨√m⟩² = 0.34. Summed over the polar modes, α is 0.80, and with a mean phonon of 23 meV the length √(ħ/2mω) is 22.1 Å. The polaron is bound by 18.8 meV, and its mass is 0.33. With the band's anisotropy, the coupling is taken to add to the polaron's mass as α = 0.92 would in a round band. By direction and band, the masses run from about 0.14 to 0.61 or more, so one mass stands for them only roughly.", "With so narrow a calculated gap, ε∞ and a light band's mass can be far off, and the polarons' values with them.", "The remaining notes are on the crystal's structure and ground state.", "At its size, the gap in r²SCAN+rVV10 is typically 20 to 40% too narrow, by our tests, and can be under half the real one."]}, "run_times": {"this_property": ["r²SCAN+rVV10 finite-difference Γ-point phonons with their ground state (14 atoms, 5×5×5 k-mesh): 2.4 min on 16 vCPUs (AMD EPYC).", "r²SCAN DFPT permittivity and Born charges with their ground state (14 atoms, 5×5×5 k-mesh, further k-points of its own for the field's response): 73 s on 16 vCPUs (AMD EPYC).", "r²SCAN+rVV10 single point with band energies, 2 runs (14 atoms, 3×3×3 k-mesh): 29 s (bands at 196 k-points) and 37 s (bands at 197 k-points) on 16 vCPUs (AMD EPYC).", "r²SCAN+rVV10 single point with band energies, 2 runs (14 atoms, 3×3×3 k-mesh, bands at 1 k-point): 10 to 53 s each on 4 vCPUs.", "Together these used 79 vCPU-minutes."]}}